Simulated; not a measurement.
{"formula": "Ca4Al", "space_group": "Ibam", "property": "relaxed structure and formation energy", "method": {"name": "r²SCAN", "program": "dft", "known_error": "On alloys and other crystals with few anions or none in our tests, it missed measured formation enthalpies by 0.05 eV per atom and volumes by 1.5% on average. Its competing phases and elements may have used any of our builds. Put on one zero, their energies agreed within 0.13 meV per atom in nine of ten, but about one magnetic run in fifty ended in another state."}, "notes": ["A learned potential took the relaxation's first steps, and DFT finished it. No distortion of lower symmetry was looked for, except any that an order of spins or orbitals brings, so the crystal may be unstable against one.", "The hull is built from a list of measured and predicted phases of these elements, in the same method. Most of those were relaxed by a learned potential and then loosely by DFT, which in a few left the potential's cell as it was.", "The states at the Fermi level are averaged over about 0.1 eV.", "A label such as Ca1 counts that element's sites, in the structure's order.", "The formation energy is relative to fcc Ca and fcc Al.", "Our list of phases has no other structure of this formula, so none was compared."], "caution": "Some of these results are doubtful; see the notes after them.", "structure": {"cell": {"a": 7.523, "b": 15.422, "c": 6.477}, "sites": [["Ca", "8j", 0.1475, 0.1703, 0], ["Ca", "8j", 0.1736, 0.4191, 0], ["Al", "4a", 0, 0, 0.25]], "relaxed_in": "r²SCAN", "before_relaxation": {"source": "a calculated one from the Alexandria database", "space_group": "Ibam", "cell": {"a": 7.405, "b": 15.333, "c": 6.528}, "sites": [["Ca", "8j", 0.1486, 0.1697, 0], ["Ca", "8j", 0.1729, 0.4185, 0], ["Al", "4a", 0, 0, 0.25]]}}, "values": {"formation_energy_eV_per_atom": -0.063, "energy_above_hull_meV_per_atom": 72, "cohesive_energy_eV_per_atom": 2.45, "band_gap_eV": 0.0, "states_at_fermi_level_per_eV_per_atom": 1.07, "unenhanced_sommerfeld_coefficient_mJ_per_K2_per_mol_of_atoms": 2.53, "density_g_per_cm3": 1.66, "volume_Å3_per_atom": 37.57, "magnetic_order": "ferromagnetic", "kind_of_order_is_decided_in_this_method": false, "net_moment_μB_per_formula_unit": 0.41, "dimensions_of_bonding": 3, "is_polar": false, "nearest_neighbours_Å": {"Ca–Al": 3.2}, "neighbours": {"Ca1": "2 Al at 3.28 Å (59° apart) and 8 Ca at 3.77 to 4.19 Å", "Ca2": "2 Al at 3.20 Å (61° apart) and 11 Ca at 3.61 to 4.19 Å", "Al": "8 Ca (4 at 3.20 and 4 at 3.28 Å) and 2 Al at 3.24 Å"}, "lowest_mixture_of_other_formulas": [{"formula": "Ca8Al3", "space_group": "P-1", "share_of_atoms": 0.733, "formation_energy_eV_per_atom": -0.185, "structure_is_from": "the Materials Project"}, {"formula": "Ca", "share_of_atoms": 0.267}], "energy_above_that_mixture_meV_per_atom": 72}, "notes_on_the_results": {"notes": ["The magnetic order is undecided, since no order with opposed spins was tried. DFT often gives a metal weak moments that the real one lacks, so this one's may not be real."]}, "run_times": {"relaxation_and_ground_state": ["The learned potential PET-MAD, first guess at the structure, which DFT may not use (10 atoms): 11 s on 4 vCPUs (Intel Xeon).", "r²SCAN single point, 4 runs (10 atoms): from 10 s (96 k-points, light settings) to 26 s (96 k-points, spin-polarised, light settings) on 4 vCPUs (AMD EPYC), summing to 81 s.", "r²SCAN relaxation, 4 runs (10 atoms): from 10 s (240 k-points, 3 steps) to 34 s (120 k-points, spin-polarised, 7 steps) on 16 vCPUs (AMD EPYC), summing to 76 s.", "r²SCAN single point with band energies (10 atoms, 240 k-points, bands at 115 k-points, spin-polarised): 26 s on 16 vCPUs (AMD EPYC).", "Together these used 33 vCPU-minutes."]}}